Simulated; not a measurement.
{"formula": "Ca6Ag5Bi", "space_group": "Immm", "property": "relaxed structure and formation energy", "method": {"name": "r²SCAN", "program": "dft", "known_error": "On alloys and other crystals with few anions or none in our tests, it missed measured formation enthalpies by 0.05 eV per atom and volumes by 1.5% on average. Its competing phases and elements may have used any of our builds. Put on one zero, their energies agreed within 0.13 meV per atom in nine of ten, but about one magnetic run in fifty ended in another state."}, "notes": ["A learned potential took the relaxation's first steps, and DFT finished it. No distortion of lower symmetry was looked for, except any that an order of spins or orbitals brings, so the crystal may be unstable against one.", "The values with spin–orbit coupling rest on a further run, with no atom moved. All the others leave it out.", "The hull is built from a list of measured and predicted phases of these elements, in the same method. Most of those were relaxed by a learned potential and then loosely by DFT, which in a few left the potential's cell as it was.", "In our tests the cohesive energies of 22 transition metals missed by 0.4 eV per atom on average, and a compound carries its elements' errors in proportion.", "Without spin–orbit coupling, which lowers free atoms of Tl, Pb, Bi and Po, the cohesive energy is too high.", "The states at the Fermi level are averaged over about 0.1 eV.", "A label such as Ca1 counts that element's sites, in the structure's order.", "The formation energy is relative to fcc Ca, fcc Ag and rhombohedral Bi.", "Our list of phases has no other structure of this formula, so none was compared."], "structure": {"cell": {"a": 5.205, "b": 7.529, "c": 15.896}, "sites": [["Ca", "4g", 0, 0.2423, 0], ["Ca", "8l", 0, 0.2526, 0.3315], ["Ag", "2b", 0, 0.5, 0.5], ["Ag", "4i", 0, 0, 0.1656], ["Ag", "4j", 0.5, 0, 0.3264], ["Bi", "2c", 0.5, 0.5, 0]], "relaxed_in": "r²SCAN", "before_relaxation": {"source": "a calculated one from the Alexandria database", "space_group": "Immm", "cell": {"a": 5.23, "b": 7.639, "c": 15.914}, "sites": [["Ca", "4g", 0, 0.2423, 0], ["Ca", "8l", 0, 0.2528, 0.3312], ["Ag", "2b", 0, 0.5, 0.5], ["Ag", "4i", 0, 0, 0.1666], ["Ag", "4j", 0.5, 0, 0.3288], ["Bi", "2c", 0.5, 0.5, 0]]}}, "values": {"formation_energy_eV_per_atom": -0.413, "energy_above_hull_meV_per_atom": 53, "cohesive_energy_eV_per_atom": 2.84, "band_gap_eV": 0.0, "states_at_fermi_level_per_eV_per_atom": 0.47, "unenhanced_sommerfeld_coefficient_mJ_per_K2_per_mol_of_atoms": 1.11, "density_g_per_cm3": 5.27, "volume_Å3_per_atom": 25.95, "magnetic_order": "none", "formation_energy_with_spin_orbit_eV_per_atom": -0.408, "band_gap_with_spin_orbit_eV": 0.0, "states_at_fermi_level_with_spin_orbit_per_eV_per_atom": 0.48, "dimensions_of_bonding": 3, "is_polar": false, "nearest_neighbours_Å": {"Ca–Ag": 3.13, "Ca–Bi": 3.25}, "neighbours": {"Ca1": "6 Ag (2 at 3.18, 2 at 3.20 and 2 at 3.37 Å), 2 Bi at 3.25 Å and 5 Ca (1 at 3.65 and 4 at 3.74 Å)", "Ca2": "7 Ag at 3.13 to 3.26 Å, 1 Bi at 3.29 Å and 6 Ca at 3.67 to 3.80 Å", "Ag1": "8 Ca (4 at 3.18 and 4 at 3.26 Å), 4 Ag at 3.70 Å and 2 Bi at 3.76 Å", "Ag2": "8 Ca (6 at 3.20 and 2 at 3.25 Å) and 6 Ag (2 at 3.65, 2 at 3.70 and 2 at 3.77 Å)", "Ag3": "8 Ca (2 at 3.13, 4 at 3.22 and 2 at 3.37 Å), 4 Ag (2 at 3.65 and 2 at 3.77 Å) and 2 Bi at 3.79 Å", "Bi": "8 Ca (4 at 3.25 and 4 at 3.29 Å) and 6 Ag (2 at 3.76 and 4 at 3.79 Å)"}, "lowest_mixture_of_other_formulas": [{"formula": "CaAg", "space_group": "Pnma", "share_of_atoms": 0.611, "formation_energy_eV_per_atom": -0.308, "structure_is_by_analogy": true}, {"formula": "Ca5Bi3", "space_group": "Pnma", "share_of_atoms": 0.222, "formation_energy_eV_per_atom": -1.042, "structure_is_from": "the Materials Project"}, {"formula": "CaAg2", "space_group": "Imma", "share_of_atoms": 0.167, "formation_energy_eV_per_atom": -0.28, "structure_is_from": "the Materials Project"}], "energy_above_that_mixture_meV_per_atom": 53}, "notes_on_the_results": {"notes": ["The CaAg in the mixture lies 2 meV per atom below a measured form, which is in space group Cmcm (COD 1509163).", "The relaxed crystal is itself among the listed phases, one from Alexandria.", "No lower state came from starting with parallel or opposed spins."]}, "run_times": {"relaxation_and_ground_state": ["The learned potential PET-MAD, first guess at the structure, which DFT may not use (12 atoms): 19 s on 4 vCPUs (AMD EPYC).", "r²SCAN single point, 10 runs (12 atoms): from 10 s (120 k-points, light settings) to 36 s (120 k-points, spin-polarised, light settings) on 4 vCPUs (AMD EPYC), summing to 4.1 min.", "r²SCAN single point (12 atoms, 320 k-points): 15 s on 16 vCPUs (AMD EPYC).", "r²SCAN relaxation, 2 runs (12 atoms, 4 steps): 13 s (135 k-points) and 25 s (320 k-points) on 16 vCPUs (AMD EPYC).", "r²SCAN single point with band energies (12 atoms, 144 k-points, bands at 136 k-points): 18 s on 16 vCPUs (AMD EPYC).", "r²SCAN single point with density of states (12 atoms, 72 k-points, 576-point k-mesh for the density of states): 11 s on 16 vCPUs (AMD EPYC).", "r²SCAN+SOC single point with density of states (12 atoms, 72 k-points, 576-point k-mesh for the density of states): 51 s on 16 vCPUs (AMD EPYC).", "Together these used 53 vCPU-minutes."]}}